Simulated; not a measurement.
{"material": "amorphous Y₅₂La₄₈ oxide", "family": "amorphous high-κ oxides", "design": {"base": "Y", "second": "La", "second_percent": 48, "third": null, "third_percent": 0, "fourth": null, "fourth_percent": 0, "nitrogen": 0}, "nominal_atomic_percent": {"La": 19.2, "O": 60.0, "Y": 20.8}, "method": "The learned potential PET-MAD-S 1.6 cooled 6 melts of about 100 atoms (starting temperature 4100 to 4300 K) at 89 to 96 K/ps, with its pressure corrected to DFT's, to 45% of their starting temperature, and then to 300 K in a few ps. r²SCAN+rVV10 then relaxed each glass's atoms and volume at 0 K. Springs kept the hot anions from pairing. So fast a quench leaves more disorder than a real glass has, and the composition may really crystallise or unmix. VASP then calculated the cells in r²SCAN+rVV10 at one k-point, without spin. A cell counts as relaxed if no force is over 0.15 eV/Å. A learned potential proposes how the ions follow a strain or a field, and directions in which it slides are pinned. That can leave one cell's modulus a fifth too high. The moduli are Voigt's averages, an upper bound. Neighbours are counted within 1.32 times the cation's usual distance to its three nearest anions, and their means are over the cations. The mean bond length averages each kind of bond's median. The formation energy is from the elements' crystals and molecules, whose runs had their own cutoff and k-meshes, with no correction. The electrons' responses are plain r²SCAN's. The spectrum is of independent electrons on a finer mesh, with the empty bands raised by HSE06's shift. Tauc's line is fitted where α is 30,000 to 200,000 per cm, and no gap is given where it ends well below the cells' lowest transitions. The index is at 633 nm, from ε∞ in a finite field, with that spectrum's dispersion.", "check_against_measurements": {"summary": "Against measurements on dense films and bulk glasses of oxides and oxynitrides, this method's mean error, and its root-mean-square error in a change, were: density 1% low and 5% (45 cases); Young's modulus 18% low and 21% (29 cases); index 1% high and 3% (34 cases); dielectric constant κ 3% low and 37% (76 cases); Tauc gap 13% low and 23% (31 cases, and 1 with no value). Over amorphous materials of all sorts, they were 1% high and 2% for 50 bond lengths, and 1% high and 13% for 53 coordination numbers. No formation energy or thermal conductivity was compared.", "properties": {"density": {"bar": "met", "least_change_taken_as_resolved": "12%"}, "Young's modulus": {"bar": "missed, with an error in a change of 21% (23% among films), against a bar of 11% and 64% for predicting no change", "least_change_taken_as_resolved": "26%"}, "refractive index": {"bar": "missed, with an error in a change of 4.1% among films, against a bar of 3.5% and 19% for predicting no change", "least_change_taken_as_resolved": "7%"}, "dielectric constant κ": {"bar": "missed, with an error in a change of 37% (45% among films), against a bar of 15% and 90% for predicting no change", "least_change_taken_as_resolved": "57%"}, "Tauc gap": {"bar": "missed, with an error in a change of 23%, against a bar of 9% and 39% for predicting no change", "least_change_taken_as_resolved": "26%"}, "mean bond length": {"bar": "missed, with an error in a change of 2.7% among films, against a bar of 2% and 22% for predicting no change", "least_change_taken_as_resolved": "4%"}, "mean coordination number": {"bar": "missed, with an error in a change of 13% (15% among films), against a bar of 10% and 69% for predicting no change", "least_change_taken_as_resolved": "17%"}}}, "known_limit": "In the comparison with measurements, five of nine films with much La or Zr had a calculated κ of 1.6 to 1.8 times the measured one, though two of LaLuO₃ had a third too little. So a rise in κ that comes from adding either may not be real.", "density_g_per_cm3": {"mean": 5.633, "standard_error": 0.044, "cells": 5}, "youngs_modulus_gpa": {"mean": 91.579, "standard_error": 3.618, "cells": 5}, "refractive_index": {"mean": 2.038, "standard_error": 0.008, "cells": 3}, "static_dielectric_constant": {"mean": 22.25, "standard_error": 0.878, "cells": 3}, "tauc_gap_ev": {"mean": 5.067, "standard_error": 0.059, "cells": 3}, "mean_coordination": {"mean": 6.09, "standard_error": 0.043, "cells": 5}, "mean_bond_length_angstrom": {"mean": 2.36, "standard_error": 0.005, "cells": 5}, "formation_energy_ev_per_atom": {"mean": -3.718, "standard_error": 0.008, "cells": 5}, "reuss_lower_bound_on_youngs_modulus_gpa": 84.239, "neighbours": {"La": {"O": {"number": 6.229, "median_distance_angstrom": 2.447}}, "O": {"La": {"number": 1.993, "median_distance_angstrom": 2.447}, "Y": {"number": 2.067, "median_distance_angstrom": 2.276}}, "Y": {"O": {"number": 5.962, "median_distance_angstrom": 2.276}}}, "spectrum": {"note": "Near and below the gap it includes the defect states that so fast a quench leaves.", "photon_energy_ev": [4.1, 4.6, 5.1, 5.6, 6.1, 6.6, 7.1, 7.6, 8.1], "epsilon_2": [0.0, 0.0, 0.053, 0.383, 1.332, 2.772, 4.265, 4.758, 4.62]}, "notes_on_the_results": {"remarks": ["Cell 1 gave no quench. The run was lost.", "HSE06's highest filled and lowest empty levels at Γ, which may be a defect's, lie 4.75, 4.98, 4.90 eV apart in the cells. It puts the six levels on each side of the gap 1.08 eV further apart, on average, than r²SCAN does.", "Tauc's line is fitted to the cells' mean r²SCAN spectrum of independent electrons, raised by that much, where α is 30,000 to 200,000 cm⁻¹. α first reaches 10,000 cm⁻¹ at 5.25 eV and 100,000 cm⁻¹ at 5.90 eV.", "The cells' own indices are 2.027, 2.054, 2.034, and those cells' mean density is 5.674 g/cm³."]}, "run_times": ["melt and quench on the learned potential PET-MAD-S 1.6 (with VASP's single points, to correct its pressure), 5 runs (100 atoms): 6,234 to 11,310 s each on 4 vCPUs (AMD EPYC).", "r²SCAN+rVV10 relaxation in VASP, 5 runs (100 atoms): 369 to 3,017 s each on 16 vCPUs (AMD EPYC, Intel Xeon).", "r²SCAN response to a field in VASP, 3 runs (100 atoms): 2,576 to 6,967 s each on 16 vCPUs (AMD EPYC, Intel Xeon).", "r²SCAN+rVV10 force constants in VASP, 3 runs (100 atoms): 806 to 1,224 s each on 16 vCPUs (AMD EPYC).", "r²SCAN+rVV10 elastic constants in VASP, 5 runs (100 atoms): 1,011 to 5,429 s each on 16 vCPUs (AMD EPYC, Intel Xeon).", "HSE06 levels in VASP, 3 runs (100 atoms): 414 to 664 s each on 16 vCPUs (AMD EPYC, Intel Xeon).", "r²SCAN optical spectrum in VASP, 3 runs (100 atoms): 1,437 to 1,788 s each on 16 vCPUs (AMD EPYC, Intel Xeon).", "melt and quench on the learned potential PET-MAD-S 1.6 (with VASP's single points, to correct its pressure), with no result as it passed its time limit: 39,604 s on 4 vCPUs (AMD EPYC)."]}